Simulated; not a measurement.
{"formula": "MgZnS2", "space_group": "P3m1", "property": "refractive index and optical absorption", "method": {"name": "r²SCAN by independent particles, moved to HSE06's gap, without excitons, local fields, phonons or spin–orbit coupling", "program": "dft", "known_error": "In our tests on 54 crystals with direct gaps over 1.2 eV, it missed the refractive index measured below the gap by 3% on average, while Abbe numbers were about a quarter too high, and absorption near the edge was often only half the measured."}, "notes": ["The onsets share the error of HSE06's gap. In our tests on 150 semiconductors to which it gave 1 to 4 eV, HSE06 missed the measured gap by 0.3 eV on average, and was up to about 1 eV too narrow in ionic ones.", "The remaining notes are on the crystal's structure and ground state.", "The gap in r²SCAN is typically 20 to 30% too narrow, by our tests."], "values": {"refractive_index_at_long_wavelengths": 2.12, "electronic_permittivity": 4.49, "refractive_index_at_589_nm": 2.19, "birefringence_at_long_wavelengths": 0.002, "birefringence_at_589_nm": 0.005, "abbe_number": 21, "onset_of_direct_absorption_at_1_per_μm_eV": 3.69, "onset_above_band_gap_eV": 0.03, "onset_of_direct_absorption_at_10_per_μm_eV": 4.68, "direct_absorption_at_589_nm_per_μm": 0, "efficiency_of_an_ideal_solar_cell_0.5_μm_thick_by_direct_absorption_percent": 0.6}, "structure": {"cell": {"a": 3.91, "c": 6.384}, "sites": [["Mg", "1a", 0, 0, 0], ["Zn", "1b", "1/3", "2/3", 0.498], ["S", "1a", 0, 0, 0.6145], ["S", "1b", "1/3", "2/3", 0.132]], "relaxed_in": "r²SCAN", "starting_structure": "a calculated one from the Open Quantum Materials Database"}, "ground_state": {"method": "r²SCAN", "program": "dft", "energy_above_hull_meV_per_atom": 32, "magnetic_order": "none"}, "notes_on_the_results": {"notes": ["Every transition is moved up by 0.62 eV, which makes the least direct gap 3.67 eV, as in HSE06. That is also its band gap.", "The transition across r²SCAN's least direct gap, at Γ, is allowed: its Kane energy 2|p|²/m is 7.58 eV, as a mean over polarisations (11 across c and 0.00 along c). That is summed over the 2 transitions within about 0.03 eV of the lowest. Another strong transition lies only 0.07 eV higher, and isn't counted.", "Some polarisation reaches 1 per μm at 3.68 eV, and at 3.76 eV all of them do, a spread of 0.09 eV. By axis, it is first reached at 3.68 eV across c and 3.76 eV along c.", "Up to 11 eV, the mean ε₂, smoothed, has peaks of 8.5 at 6.9 eV and 8.8 at 8.6 eV."]}, "run_times": {"this_property": ["HSE06 single point with band energies (4 atoms, 75 k-points, bands at 2 k-points): 8 s on 16 vCPUs (AMD EPYC).", "r²SCAN single point with independent-particle optics, 2 runs (4 atoms, 240 k-points): 5 s (1 k-point for the optics, 9 empty bands) and 27 s (17 empty bands) on 4 vCPUs (AMD EPYC).", "Together these used 4.3 vCPU-minutes."]}}